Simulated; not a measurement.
{"formula": "YFe2O4", "space_group": "C2/m", "property": "magnetic moments under pressure", "method": {"name": "r²SCAN+U (U = 2.5 eV on Fe), from cells of slightly less and more volume with the shape and atoms relaxed, at 0 K", "program": "dft", "known_error": "In our tests of r²SCAN on three strongly magnetic metals, the net moment's fall with pressure was within 12% of the measured one in two of them, but three times too small in YFe₂, and in 29 crystals whose d ln m/d ln V was 1 or more, another meta-GGA found no magnetic order in half, and typically differed by a factor of two in the rest."}, "notes": ["The remaining notes are on the crystal's structure and ground state.", "A real form can lie above another if it is made at high pressure or temperature. DFT can also misrank two forms, as r²SCAN puts rutile above anatase, and hcp Co above bcc.", "r²SCAN+U can choose the wrong magnetic order, or give one to a crystal that really has none.", "With a U, an order of the d orbitals can distort a crystal far more than it really does."], "caution": "The crystal's structure or ground state is in some doubt; see the notes after the results.", "structure": {"cell": {"a": 6.093, "b": 3.51, "c": 8.498, "beta": 103.59}, "sites": [["Y", "2a", 0, 0, 0], ["Fe", "4i", 0.2144, 0, 0.6389], ["O", "4i", 0.129, 0, 0.3845], ["O", "4i", 0.2923, 0, 0.8749]], "relaxed_in": "r²SCAN+U (U = 2.5 eV on Fe)", "starting_structure": "a calculated one from the Materials Project"}, "values": {"log_moment_slope_with_log_volume": 0.07, "hydrostatic_bulk_modulus_GPa": 159}, "ground_state": {"method": "r²SCAN+U", "program": "dft", "energy_above_hull_meV_per_atom": 62, "magnetic_order": "antiferromagnetic"}, "notes_on_the_results": {"notes": ["With 2% less and more volume (steps of 0.02 in ln V), and the shape and atoms relaxed, in the same magnetic order, the pressure changes by +3.31 and −3.06 GPa, which is a bulk modulus of 159 GPa. Each 1% of volume changes a by 0.29%, b by 0.33% and c by 0.37%, and the angles too.", "The integral of the spin density's size, which is 1.23 μB per atom, changes by −0.14% when squeezed and by +0.14% when stretched, so d ln m/d ln V is 0.07.", "The remaining notes are on the crystal's structure and ground state.", "The crystal's structure is within 0.1 Å of space group R-3m.", "The crystal's relaxation began in space group R-3m with 7 atoms in the primitive cell, and didn't keep that symmetry.", "Another structure of this formula, one from the Materials Project in space group P2_1/m, lies 27 meV per atom below the crystal.", "The lowest calculated mixture of competing phases rests on the fitted energy of Fe, with which that metal's compounds are usually off by 0.1 eV for each of its atoms, and seldom by over 0.3. Alloys and other metal-rich compounds of Fe are left out in r²SCAN+U, and one of them might lower the mixture.", "The crystal comes out as a metal with its U, which suits insulators: a U favours moments, and an order of charges or orbitals that would open a gap can be missed."]}, "run_times": {"this_property": ["r²SCAN+U relaxation in a fixed cell, 7 runs (14 atoms, 540 k-points, spin-polarised): from 24 s (2 steps) to 45 s (4 steps) on 16 vCPUs (AMD EPYC), summing to 4.1 min."]}}